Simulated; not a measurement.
{"formula": "BaTe3", "space_group": "Pmma", "property": "band gap", "method": {"name": "HSE06, without phonons or spin–orbit coupling, but for the values that name the coupling", "program": "dft", "known_error": "In our tests HSE06 closed several narrow gaps, of up to 0.3 eV, and an optical one of 0.75 eV. A zero can also be false where the real crystal has a lower symmetry."}, "notes": ["The calculation keeps the crystal's symmetry, so it could miss a gap that needs orbitals or charges to order, or atoms to pair."], "caution": "The crystal's structure or ground state is in some doubt; see the notes after the results.", "values": {"band_gap_eV": 0.0, "band_gap_with_spin_orbit_eV": 0.0}, "structure": {"cell": {"a": 11.321, "b": 5.744, "c": 4.508}, "sites": [["Ba", "2a", 0, 0, 0], ["Te", "2d", 0, 0.5, 0.5], ["Te", "2e", 0.25, 0, 0.4771], ["Te", "2f", 0.25, 0.5, 0.2787]], "relaxed_in": "r²SCAN+rVV10", "starting_structure": "a guess, made by putting other elements into another crystal's structure, and relaxing or resizing it with learned potentials"}, "ground_state": {"method": "r²SCAN+rVV10", "program": "dft", "energy_above_hull_meV_per_atom": 69, "band_gap_eV": 0.0, "band_gap_with_spin_orbit_eV": 0.0, "magnetic_order": "none"}, "notes_on_the_results": {"notes": ["The valence and conduction bands overlap, by at least 0.18 eV.", "When HSE06 is made self-consistent with spin–orbit coupling, any gap is still under 0.05 eV.", "The remaining notes are on the crystal's structure and ground state.", "The crystal lies 69 meV per atom above another structure of this formula, one from the Materials Project in space group P-42_1m.", "The ground state's bands, in r²SCAN+rVV10, touch or overlap only slightly, and that functional can close a real gap."]}, "run_times": {"this_property": ["HSE06 single point with band energies (8 atoms, 64 k-points, bands at 7 k-points): 27 s on 16 vCPUs (AMD EPYC).", "HSE06+SOC single point with band energies (8 atoms, 64 k-points, bands at 1 k-point): 97 s on 32 vCPUs (AMD EPYC).", "Together these used 59 vCPU-minutes."]}}